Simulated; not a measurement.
{"formula": "Mg12Ag2Ga5", "space_group": "C2/m", "property": "plasma frequency and Fermi velocity", "method": {"name": "r²SCAN", "program": "The DFT code and BoltzTraP2 26.3.1", "known_error": "In our tests on 28 metals, its plasma frequencies missed the measured ones by 13% in the median and were mostly too high, most of all in the magnets Fe and FeSn, at 1.7 and 2.6 times the measured."}, "notes": ["The sums over the Fermi surface are at 300 K, without spin–orbit coupling. The plasma frequency is Drude's, unscreened. All electrons are taken to have one mean free path λ, which isn't calculated. Correlations that make electrons heavier are left out."], "caution": "Some of these results are doubtful; see the notes after them.", "values": {"plasma_frequency_eV": 4.22, "rms_fermi_velocity_1e5_m_per_s": 6.61, "resistivity_times_mean_free_path_1e-16_ohm_m2": 19.8, "lowest_plasma_frequency_eV": 3.59, "highest_plasma_frequency_eV": 4.93, "resistivity_times_mean_free_path_along_best_axis_1e-16_ohm_m2": 14.9, "resistivity_times_mean_free_path_along_worst_axis_1e-16_ohm_m2": 25.7}, "structure": {"cell": {"a": 11.6, "b": 9.027, "c": 7.35, "beta": 95.98}, "sites": [["Mg", "4i", 0.1118, 0, 0.1288], ["Mg", "4i", 0.4174, 0, 0.2771], ["Mg", "8j", 0.1123, 0.278, 0.3765], ["Mg", "8j", 0.1414, 0.1722, 0.7776], ["Ag", "4g", 0, 0.3012, 0], ["Ga", "2c", 0, 0, 0.5], ["Ga", "4i", 0.2299, 0, 0.4866], ["Ga", "4i", 0.329, 0, 0.8973]], "relaxed_in": "r²SCAN", "starting_structure": "a calculated one from the Alexandria database"}, "ground_state": {"method": "r²SCAN", "program": "dft", "energy_above_hull_meV_per_atom": 78, "magnetic_order": "none"}, "notes_on_the_results": {"notes": ["The plasma frequency is 4.93 eV at 6° from [10−1], 4.03 at 19° from [101] and 3.59 along b, with a root mean square of 4.22. On their own k-mesh, these sums have 0.31 states per eV and atom at the Fermi level.", "The resistivity times λ is 14.9 × 10⁻¹⁶ Ω m² at 9° from [10−1], 22.0 at 17° from [101] and 25.7 along b, with a harmonic mean of 19.8.", "A check of the slopes at some points suggests that the interpolation makes the plasma frequency about 3% too low."]}, "run_times": {"this_property": ["r²SCAN single point with band energies, 18 runs (19 atoms, 147 k-points): from 25 s (bands at 320 k-points) to 3.5 min (bands at 1,557 k-points) on 16 vCPUs, summing to 27 min.", "BoltzTraP2, band interpolation and Boltzmann transport, 4 runs (19 atoms, 7 bands): from 4 s (63 irreducible k-points) to 10 s (1,145 irreducible k-points) on 4 vCPUs (AMD EPYC), summing to 23 s.", "BoltzTraP2, band interpolation and Boltzmann transport, 2 runs (19 atoms, 7 bands): 41 s (3,342 irreducible k-points) and 4.7 min (9,344 irreducible k-points) on 32 vCPUs (AMD EPYC).", "Together these used 10 vCPU-hours."]}}